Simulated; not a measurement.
{"formula": "Ta2V4C3As3", "space_group": "C2/c", "property": "Bader charges", "method": {"name": "r²SCAN, with Bader's analysis of the density", "program": "our DFT code", "known_error": "In our tests on over 100 crystals, our DFT code's and VASP's mean charges of an element differed by 0.01 e in the median, and by about 0.3 e at most, in perchlorates, where our DFT code's match a calculation with all the electrons."}, "notes": ["A Bader charge is not an oxidation state: in a salt it's usually smaller, and in an alloy it also counts how the atoms share the space.", "Our own script averages the atoms' charges, and gives any maximum of the density on a bond between two like atoms of a non-metal or metalloid to those atoms.", "Electrons between the atoms, as in an electride, count as an atom's unless the density has a maximum there.", "The values leave out spin–orbit coupling."], "caution": "The crystal's structure or ground state is in some doubt; see the notes after the results.", "structure": {"cell": {"a": 9.569, "b": 5.522, "c": 11.948, "beta": 105.49}, "sites": [["Ta", "8f", 0.052, 0.0846, 0.9014], ["V", "8f", 0.1132, 0.421, 0.0891], ["V", "8f", 0.2183, 0.4138, 0.4109], ["C", "4c", 0.25, 0.25, 0], ["C", "8f", 0.0836, 0.2515, 0.5], ["As", "4e", 0, 0.56, 0.25], ["As", "8f", 0.1781, 0.0951, 0.2495]], "relaxed_in": "r²SCAN", "starting_structure": "a calculated one from the Open Quantum Materials Database"}, "values": {"mean_charges_e": {"Ta": 1.71, "V": 1.33, "C": -1.87, "As": -1.03}, "mean_basin_volumes_Å3": {"Ta": 12.0, "V": 8.9, "C": 11.6, "As": 19.2}}, "ground_state": {"method": "r²SCAN", "program": "our DFT code", "energy_above_hull_meV_per_atom": 30, "magnetic_order": "antiferromagnetic", "kind_of_order_is_decided_in_this_method": false}, "notes_on_the_results": {"notes": ["The remaining notes are on the crystal's structure and ground state.", "The magnetic order is undecided, since the lowest states are too close to rank with confidence. Only some starts reach its moments, and DFT often gives such a metal moments that the real one lacks, so this one's may not be real."]}, "run_times": {"this_property": ["Our DFT code, r²SCAN single point with Bader charges (24 atoms, 288 k-points, spin-polarised): 5.4 min on 16 vCPUs (Intel Xeon)."]}}